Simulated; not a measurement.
{"formula": "La2Sc4Sn3O2", "space_group": "I4/mmm", "property": "Bader charges", "method": {"name": "r²SCAN, with Bader's analysis of the density", "program": "our DFT code", "known_error": "In our tests on over 100 crystals, our DFT code's and VASP's mean charges of an element differed by 0.01 e in the median, and by about 0.3 e at most, in perchlorates, where our DFT code's match a calculation with all the electrons."}, "notes": ["A Bader charge is not an oxidation state: in a salt it's usually smaller, and in an alloy it also counts how the atoms share the space.", "Our own script averages the atoms' charges, and gives any maximum of the density on a bond between two like atoms of a non-metal or metalloid to those atoms.", "Electrons between the atoms, as in an electride, count as an atom's unless the density has a maximum there.", "The values leave out spin–orbit coupling.", "The remaining notes are on the crystal's structure and ground state.", "r²SCAN can give a metal moments that are too large, or that the real one lacks, and can choose the wrong order."], "values": {"mean_charges_e": {"La": 1.36, "Sc": 1.57, "Sn": -2.02, "O": -1.48}, "mean_basin_volumes_Å3": {"La": 25.4, "Sc": 11.8, "Sn": 40.1, "O": 14.7}}, "structure": {"cell": {"a": 4.447, "c": 25.079}, "sites": [["La", "4e", 0, 0, 0.3051], ["Sc", "8g", 0, 0.5, 0.0791], ["Sn", "2a", 0, 0, 0], ["Sn", "4e", 0, 0, 0.1646], ["O", "4e", 0, 0, 0.4134]], "relaxed_in": "r²SCAN", "starting_structure": "a calculated one from the Alexandria database"}, "ground_state": {"method": "r²SCAN", "program": "our DFT code", "energy_above_hull_meV_per_atom": 56, "magnetic_order": "ferromagnetic", "kind_of_order_is_decided_in_this_method": false}, "run_times": {"this_property": ["Our DFT code, r²SCAN single point with Bader charges (11 atoms, 400 k-points, spin-polarised): 27 s on 16 vCPUs (AMD EPYC)."]}}